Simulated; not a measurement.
{"formula": "ScPdSn", "space_group": "P-62m", "property": "relaxed structure and formation energy", "method": {"name": "r²SCAN", "program": "dft", "known_error": "On alloys and other crystals with few anions or none in our tests, it missed measured formation enthalpies by 0.05 eV per atom and volumes by 1.5% on average. Its competing phases and elements may have used any of our builds. Put on one zero, their energies agreed within 0.13 meV per atom in nine of ten, but about one magnetic run in fifty ended in another state."}, "notes": ["A learned potential took the relaxation's first steps, and DFT finished it. No distortion of lower symmetry was looked for, except any that an order of spins or orbitals brings, so the crystal may be unstable against one.", "The values with spin–orbit coupling rest on a further run, with no atom moved. All the others leave it out.", "The hull is built from a list of measured and predicted phases of these elements, in the same method. Most of those were relaxed by a learned potential and then loosely by DFT, which in a few left the potential's cell as it was.", "In our tests the cohesive energies of 22 transition metals missed by 0.4 eV per atom on average, and a compound carries its elements' errors in proportion.", "The states at the Fermi level are averaged over about 0.1 eV.", "A label such as Sn1 counts that element's sites, in the structure's order.", "The formation energy is relative to hcp Sc (ferromagnetic in r²SCAN, unlike the real metal; the moments lower that metal by about 40 meV per Sc atom), fcc Pd (ferromagnetic in r²SCAN, unlike the real metal; the moments lower that metal by about 10 meV per Pd atom) and grey Sn.", "r²SCAN puts grey tin, the reference for Sn, about 0.1 eV per atom too far below white tin, the metal (against the real difference in Mehl et al., arXiv:2010.07168). So a metal's formation energy can be about 0.1 eV too high for each Sn atom, as our fit to measured intermetallics also finds, with a wide scatter. That changes its energy above the hull only where elemental Sn is a competing phase."], "values": {"formation_energy_eV_per_atom": -0.81, "energy_above_hull_meV_per_atom": 69, "cohesive_energy_eV_per_atom": 4.61, "band_gap_eV": 0.0, "states_at_fermi_level_per_eV_per_atom": 0.59, "unenhanced_sommerfeld_coefficient_mJ_per_K2_per_mol_of_atoms": 1.39, "density_g_per_cm3": 7.54, "volume_Å3_per_atom": 19.84, "magnetic_order": "none", "formation_energy_with_spin_orbit_eV_per_atom": -0.808, "band_gap_with_spin_orbit_eV": 0.0, "states_at_fermi_level_with_spin_orbit_per_eV_per_atom": 0.59, "dimensions_of_bonding": 3, "is_polar": false, "nearest_neighbours_Å": {"Pd–Sn": 2.69, "Sc–Sn": 2.96}, "neighbours": {"Sc": "5 Sn (4 at 2.96 and 1 at 3.05 Å), 6 Pd (2 at 3.07 and 4 at 3.39 Å) and 4 Sc at 3.57 Å", "Pd": "4 Sn (2 at 2.69 and 2 at 2.72 Å), 2 Pd at 2.96 Å and 6 Sc (2 at 3.07 and 4 at 3.39 Å)", "Sn1": "6 Pd at 2.72 Å and 3 Sc at 3.05 Å", "Sn2": "3 Pd at 2.69 Å and 6 Sc at 2.96 Å"}, "lowest_mixture_of_other_formulas": [{"formula": "Sc2Pd3Sn2", "space_group": "R3m", "share_of_atoms": 0.778, "formation_energy_eV_per_atom": -0.884, "structure_is_by_analogy": true}, {"formula": "ScSn", "space_group": "I4_1/amd", "share_of_atoms": 0.222, "formation_energy_eV_per_atom": -0.695, "structure_is_by_analogy": true}], "energy_above_that_mixture_meV_per_atom": 33}, "structure": {"cell": {"a": 6.971, "c": 4.243}, "sites": [["Sc", "3f", 0.4373, 0, 0], ["Pd", "3g", 0.755, 0, 0.5], ["Sn", "1a", 0, 0, 0], ["Sn", "2d", "1/3", "2/3", 0.5]], "relaxed_in": "r²SCAN", "before_relaxation": {"source": "a guess, made by putting other elements into a known structure and scaling its cell", "space_group": "P-62m", "cell": {"a": 7.056, "c": 4.129}, "sites": [["Sc", "3f", 0.4234, 0, 0], ["Pd", "3g", 0.7512, 0, 0.5], ["Sn", "1a", 0, 0, 0], ["Sn", "2d", "1/3", "2/3", 0.5]]}}, "notes_on_the_results": {"notes": ["The crystal lies 69 meV per atom above another structure of this formula, one from the Materials Project in space group P-62c. That structure has a formation energy of −0.879 eV per atom and 19.4 Å³ per atom, and is listed with 18 atoms in its primitive cell. On its own mesh of k-points, that structure's gap is zero in r²SCAN. The Materials Project or the COD lists a sample in that space group.", "No lower state came from starting with parallel or opposed spins."]}, "run_times": {"relaxation_and_ground_state": ["The learned potential PET-MAD, first guess at the structure, which DFT may not use (9 atoms): 16 s on 4 vCPUs (AMD EPYC).", "r²SCAN single point, 11 runs: from 12 s (9 atoms, 250 k-points, light settings) to 64 s (18 atoms, 5×5×5 k-mesh, spin-polarised, light settings) on 4 vCPUs (Intel Xeon), summing to 5.3 min.", "r²SCAN single point, 3 runs (18 atoms, spin-polarised, light settings): from 18 s (180 k-points) to 40 s (162 k-points) on 16 vCPUs, summing to 97 s.", "r²SCAN relaxation (9 atoms, 243 k-points, 4 steps): 35 s on 4 vCPUs (Intel Xeon).", "r²SCAN single point with band energies (9 atoms, 324 k-points, bands at 134 k-points): 6 s on 16 vCPUs (AMD EPYC).", "r²SCAN single point with density of states (9 atoms, 175 k-points, 1,400-point k-mesh for the density of states): 46 s on 4 vCPUs (Intel Xeon).", "r²SCAN+SOC single point with density of states (9 atoms, 175 k-points, 1,400-point k-mesh for the density of states): 37 s on 16 vCPUs (Intel Xeon).", "Together these used 65 vCPU-minutes."]}}